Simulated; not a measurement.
{"material": "amorphous SiO₂/largely crystalline HfO₂ with an oxide layer of 75% Nb and 25% Lu", "family": "dipole layers between amorphous silica and largely crystalline hafnia", "design": {"dopant": "Lu", "codopant": "Nb", "share": 75}, "added_cations_1e14_per_cm2": {"Lu": 1.81, "Nb": 5.44}, "method": "Learned potentials made this structure. NEP89 quenched the two films, and PET-MAD relaxed them, and then, with every mass set to 25 u, melted the middle of the stack at 5000 K, held it at 3200 K for 4.5 ps, cooled it to 1400 K in 9 ps and then to 100 K, and relaxed it. r²SCAN at 500 eV (PAW, Γ point, dipole correction) then relaxed it for up to 12 steps, towards 0.12 eV/Å. Atoms tagged 0 stayed where the potentials put them, and those tagged 2 moved as one body. The undoped stacks' and crystalline oxides' values were calculated beforehand in the DFT code, with the same PAW files. A threshold shift is the vacuum step of a blank, which is the same stack with a layer of HfO₂, less this stack's.", "check_against_measurements": "This method missed its check: for six elements, differences between mean shifts were 0.32 V off, where 0.25 was allowed and predicting no change gives 0.44. That supports a large change's direction, and not its size. The other quantities are unchecked. No measured shift was compared for Lu. No measured shift was compared for Nb.", "limits": "There is no silicon channel, gate metal or fixed charge, and the layer was put at the interface by hand. The potentials have no explicit long-range electrostatics. PET-MAD's energies favour large dipoles more than r²SCAN's do, so it probably exaggerates differences between layers. The slab's free faces can set its gap. The melt's height is fixed by an assumed volume for each oxide, which the added thickness mostly repeats.", "note": "This is one small glass. Its step scatters from glass to glass by 0.6 to 1.2 V, depending on the layer, so only the mean of many is a prediction. A state's shares are as the DFT code divides it among the atoms, and another division would give other shares.", "zero_of_the_shifts": "The blank only adds HfO₂ to HfO₂, which should shift nothing, yet its vacuum step lies 0.26 ± 0.05 V from that of the stack with no layer, for an unknown cause. So the zero of these shifts is unsure by about that much, and those from the blank were mostly more negative than the measured ones. This layer's mean shift is negative from the blank and positive from the stack with no layer, so the calculation doesn't show which way it moves a threshold.", "threshold_shift_of_all_cells_V": {"mean": -0.07, "standard_error": 0.066, "cells": 128, "mean_from_the_stack_with_no_layer": 0.194}, "r2SCAN": {"vacuum_step_hafnia_less_silica_eV": -1.543, "slab_gap_eV": 3.542, "highest_filled_state_shares": {"O": 0.95, "Si": 0.0, "Hf": 0.02, "Nb": 0.02, "Lu": 0.01}, "lowest_empty_state_shares": {"O": 0.31, "Si": 0.0, "Hf": 0.02, "Nb": 0.66, "Lu": 0.01}, "threshold_shift_V": 0.023, "largest_force_left_eV_per_angstrom": 0.089, "dopants": {"Lu": {"effective_coordination_number": 5.63, "oxygen_bond_angstrom": 2.21, "share_of_its_oxygens_on_Si": 0.0, "share_of_its_oxygens_on_Hf": 0.67}, "Nb": {"effective_coordination_number": 4.47, "oxygen_bond_angstrom": 1.91, "share_of_its_oxygens_on_Si": 0.09, "share_of_its_oxygens_on_Hf": 0.41}}, "Si_O_Si_bridges": 47, "oxygens_on_one_Si": 2, "O_O_bonds": 0}, "structure_from_the_learned_potentials": {"cell_angstrom": [10.5, 10.5, 30.0], "elements": "O Si O Si O O O Si O O Si Si O O Si Si O Si O Si O O O O O O Si O O Si Si O Si O O O O O O O O O Si O Si Si Si Si O O O O O O O O Si Si O O O O Si Si O O Si O O O O Si O O Hf O Hf O O O O O O O Hf Hf O Hf O O O O O O O O O O O Hf O Hf O O O Hf Hf O Hf O Hf O O O O Hf O O O O O Hf Hf Hf O Hf O Hf O O O O O Hf Hf O Hf Hf Hf O Hf O Hf O O Nb O O Nb Nb O O O O O O Nb O O O O O O O Nb Lu Nb Lu O O", "tags": "10011010111001110001011000111001110010000001100101111000100010110011111012112111111111122212211122222221211122212221212122211111222121122221112211111111111111111111111111", "positions_angstrom": [[7.325, 10.04, 10.797], [8.084, 5.656, 6.738], [2.458, 1.23, 7.934], [1.314, 2.237, 11.214], [4.079, 6.046, 10.035], [4.621, 7.228, 5.643], [2.117, 3.057, 10.036], [8.967, 0.831, 7.322], [4.154, 7.164, 12.374], [5.834, 7.994, 10.534], [3.424, 3.54, 12.677], [7.81, 8.662, 6.939], [7.625, 8.585, 8.572], [8.411, 6.722, 10.713], [3.197, 6.313, 11.368], [6.573, 9.146, 9.672], [8.011, 5.58, 8.366], [2.859, 3.557, 5.905], [8.404, 7.239, 6.411], [8.359, 6.516, 12.321], [5.014, 1.647, 7.381], [8.351, 10.23, 13.139], [10.398, 2.801, 11.823], [6.356, 9.006, 6.307], [0.539, 3.223, 8.102], [4.599, 8.04, 8.106], [6.153, 2.469, 11.487], [9.348, 4.344, 10.14], [6.776, 6.63, 12.696], [5.016, 5.669, 6.057], [3.93, 6.607, 8.532], [9.887, 9.498, 11.108], [1.244, 7.382, 9.373], [2.799, 4.928, 12.087], [9.648, 1.973, 6.373], [4.716, 5.544, 7.635], [1.085, 0.786, 10.569], [10.43, 6.488, 9.09], [6.643, 5.344, 5.973], [5.637, 10.237, 8.896], [2.336, 6.854, 8.29], [2.965, 3.714, 7.516], [6.07, 1.26, 8.528], [7.648, 3.072, 11.693], [5.666, 7.694, 12.139], [10.417, 3.417, 6.584], [4.815, 8.59, 6.577], [9.612, 9.283, 12.697], [9.85, 0.458, 8.617], [2.395, 8.377, 15.436], [1.245, 10.277, 20.765], [5.026, 10.435, 20.673], [1.85, 7.096, 10.879], [3.967, 4.629, 5.31], [7.546, 1.38, 7.88], [0.984, 8.976, 9.182], [6.929, 10.275, 12.362], [3.644, 0.997, 6.792], [3.87, 9.921, 6.362], [9.304, 4.615, 6.353], [4.932, 3.378, 12.085], [1.226, 3.705, 5.601], [9.053, 5.811, 9.554], [9.103, 3.776, 11.623], [8.76, 9.914, 6.534], [3.258, 1.998, 5.545], [0.14, 10.194, 9.839], [5.936, 9.106, 12.888], [5.939, 2.169, 9.89], [9.014, 5.055, 12.655], [2.448, 2.275, 12.359], [2.073, 2.758, 8.469], [8.472, 7.727, 21.035], [3.227, 9.075, 22.868], [8.582, 3.701, 19.34], [10.115, 0.6, 16.051], [1.475, 7.961, 23.154], [6.611, 4.355, 15.597], [1.676, 10.112, 17.446], [8.505, 6.314, 17.026], [5.072, 4.027, 17.498], [6.671, 2.462, 18.907], [5.013, 2.461, 21.014], [10.419, 4.916, 19.177], [3.1, 0.666, 20.674], [5.108, 8.985, 19.129], [5.056, 7.756, 20.988], [10.226, 0.048, 24.256], [8.474, 4.145, 24.683], [4.973, 4.145, 24.69], [9.91, 7.638, 18.959], [8.477, 1.34, 24.632], [1.477, 9.399, 24.68], [6.816, 7.661, 18.957], [8.512, 3.234, 17.247], [1.474, 7.286, 20.83], [10.224, 9.075, 22.867], [8.474, 9.397, 24.682], [4.975, 6.588, 24.633], [3.226, 5.295, 24.259], [10.222, 1.298, 22.672], [3.227, 0.044, 24.259], [1.472, 6.589, 24.625], [8.484, 5.177, 20.842], [1.471, 1.341, 24.629], [10.139, 1.022, 20.571], [10.102, 6.369, 20.554], [1.659, 7.312, 17.896], [6.725, 0.046, 24.259], [3.228, 3.825, 22.868], [8.473, 2.71, 23.157], [8.406, 2.486, 20.981], [6.721, 3.826, 22.869], [3.227, 1.298, 22.677], [4.976, 9.396, 24.686], [3.418, 6.537, 20.413], [6.72, 6.549, 22.677], [6.791, 10.227, 18.894], [6.723, 9.077, 22.867], [1.505, 2.321, 21.002], [10.225, 6.548, 22.672], [8.474, 7.961, 23.156], [6.724, 5.294, 24.261], [1.205, 8.992, 19.035], [2.04, 2.958, 16.961], [8.353, 9.072, 19.442], [4.221, 7.057, 18.562], [3.397, 0.803, 17.004], [1.478, 4.147, 24.682], [3.226, 6.548, 22.675], [4.978, 1.339, 24.635], [3.268, 1.692, 18.921], [8.476, 6.586, 24.626], [4.983, 3.815, 19.492], [6.767, 6.358, 20.573], [10.226, 3.823, 22.867], [4.975, 7.958, 23.158], [1.477, 2.71, 23.155], [10.226, 5.295, 24.256], [10.257, 8.367, 16.136], [6.663, 1.124, 20.494], [0.366, 9.681, 13.641], [4.974, 2.708, 23.159], [6.724, 1.3, 22.675], [6.111, 1.15, 12.425], [3.425, 7.331, 16.652], [3.004, 5.582, 16.18], [3.121, 9.23, 19.718], [10.272, 6.797, 17.03], [6.42, 2.885, 16.612], [5.064, 1.661, 16.246], [3.042, 4.706, 19.611], [4.322, 9.586, 17.368], [0.517, 5.471, 15.935], [9.212, 7.723, 12.981], [3.209, 3.676, 14.286], [9.375, 2.246, 15.83], [9.969, 10.144, 18.983], [5.063, 5.283, 20.874], [7.72, 1.94, 15.17], [8.356, 10.439, 20.925], [5.146, 7.276, 16.042], [10.119, 2.321, 19.065], [2.388, 0.636, 15.237], [1.098, 9.83, 15.419], [1.525, 3.326, 19.082], [1.86, 4.104, 15.556], [6.415, 5.956, 17.053], [6.802, 4.965, 19.051], [0.216, 3.174, 14.867]]}, "structure_after_r2SCAN": {"cell_angstrom": [10.5, 10.5, 30.0], "elements": "O Si O Si O O O Si O O Si Si O O Si Si O Si O Si O O O O O O Si O O Si Si O Si O O O O O O O O O Si O Si Si Si Si O O O O O O O O Si Si O O O O Si Si O O Si O O O O Si O O Hf O Hf O O O O O O O Hf Hf O Hf O O O O O O O O O O O Hf O Hf O O O Hf Hf O Hf O Hf O O O O Hf O O O O O Hf Hf Hf O Hf O Hf O O O O O Hf Hf O Hf Hf Hf O Hf O Hf O O Nb O O Nb Nb O O O O O O Nb O O O O O O O Nb Lu Nb Lu O O", "tags": "10011010111001110001011000111001110010000001100101111000100010110011111012112111111111122212211122222221211122212221212122211111222121122221112211111111111111111111111111", "positions_angstrom": [[7.354, 10.038, 10.796], [8.084, 5.656, 6.738], [2.458, 1.23, 7.934], [1.357, 2.258, 11.214], [4.094, 6.055, 10.033], [4.621, 7.228, 5.643], [2.135, 3.084, 10.028], [8.967, 0.831, 7.322], [4.172, 7.185, 12.367], [5.845, 8.008, 10.534], [3.511, 3.547, 12.624], [7.81, 8.662, 6.939], [7.625, 8.585, 8.572], [8.424, 6.729, 10.709], [3.216, 6.326, 11.364], [6.584, 9.157, 9.674], [8.011, 5.58, 8.366], [2.859, 3.557, 5.905], [8.404, 7.239, 6.411], [8.386, 6.534, 12.315], [5.014, 1.647, 7.381], [8.402, 10.24, 13.139], [10.458, 2.838, 11.84], [6.356, 9.006, 6.307], [0.539, 3.223, 8.102], [4.599, 8.04, 8.106], [6.219, 2.464, 11.47], [9.363, 4.35, 10.139], [6.8, 6.637, 12.674], [5.016, 5.669, 6.057], [3.93, 6.607, 8.532], [9.926, 9.523, 11.12], [1.245, 7.382, 9.373], [2.838, 4.931, 12.079], [9.648, 1.973, 6.373], [4.716, 5.544, 7.635], [1.103, 0.816, 10.55], [10.43, 6.488, 9.09], [6.643, 5.344, 5.973], [5.637, 10.237, 8.896], [2.336, 6.854, 8.29], [2.965, 3.714, 7.516], [6.07, 1.26, 8.528], [7.715, 3.046, 11.693], [5.69, 7.707, 12.136], [10.417, 3.417, 6.584], [4.815, 8.59, 6.577], [9.667, 9.296, 12.708], [9.85, 0.458, 8.617], [2.63, 8.439, 15.359], [1.546, 10.319, 20.696], [5.321, 10.449, 20.612], [1.86, 7.095, 10.877], [3.967, 4.629, 5.31], [7.546, 1.38, 7.88], [0.984, 8.976, 9.182], [6.977, 10.28, 12.366], [3.644, 0.997, 6.792], [3.87, 9.921, 6.362], [9.304, 4.615, 6.353], [5.003, 3.403, 12.012], [1.226, 3.705, 5.601], [9.057, 5.811, 9.553], [9.148, 3.788, 11.626], [8.76, 9.914, 6.534], [3.258, 1.998, 5.545], [0.158, 10.209, 9.836], [5.984, 9.11, 12.894], [5.98, 2.165, 9.884], [9.04, 5.073, 12.649], [2.522, 2.284, 12.33], [2.073, 2.758, 8.469], [8.762, 7.747, 20.984], [3.522, 9.072, 22.816], [8.874, 3.738, 19.306], [10.384, 0.683, 15.977], [1.77, 7.957, 23.102], [6.926, 4.457, 15.63], [1.954, 10.181, 17.374], [8.755, 6.382, 17.035], [5.319, 4.086, 17.465], [6.938, 2.49, 18.854], [5.293, 2.465, 20.968], [10.722, 4.952, 19.138], [3.404, 0.701, 20.614], [5.394, 9.023, 19.053], [5.351, 7.774, 20.924], [10.521, 0.044, 24.205], [8.769, 4.142, 24.631], [5.268, 4.141, 24.638], [10.215, 7.677, 18.936], [8.772, 1.336, 24.58], [1.772, 9.396, 24.629], [7.102, 7.688, 18.906], [8.781, 3.23, 17.215], [1.773, 7.306, 20.795], [10.52, 9.072, 22.816], [8.769, 9.394, 24.631], [5.27, 6.584, 24.581], [3.522, 5.292, 24.207], [10.517, 1.294, 22.62], [3.522, 0.041, 24.208], [1.767, 6.586, 24.574], [8.78, 5.205, 20.793], [1.766, 1.337, 24.577], [10.432, 1.045, 20.516], [10.402, 6.401, 20.513], [1.956, 7.37, 17.842], [7.02, 0.042, 24.207], [3.523, 3.822, 22.816], [8.768, 2.706, 23.105], [8.688, 2.506, 20.928], [7.016, 3.823, 22.817], [3.522, 1.295, 22.625], [5.271, 9.393, 24.634], [3.709, 6.57, 20.344], [7.015, 6.546, 22.625], [7.088, 10.263, 18.843], [7.018, 9.073, 22.815], [1.808, 2.352, 20.948], [10.52, 6.544, 22.621], [8.769, 7.957, 23.105], [7.019, 5.291, 24.209], [1.505, 9.05, 18.953], [2.326, 2.968, 16.904], [8.643, 9.106, 19.397], [4.537, 7.081, 18.478], [3.679, 0.861, 16.916], [1.773, 4.144, 24.631], [3.521, 6.545, 22.623], [5.274, 1.336, 24.583], [3.577, 1.74, 18.86], [8.771, 6.583, 24.575], [5.247, 3.827, 19.451], [7.051, 6.378, 20.531], [10.521, 3.82, 22.816], [5.27, 7.955, 23.106], [1.772, 2.706, 23.103], [10.521, 5.292, 24.204], [10.524, 8.426, 16.14], [6.951, 1.141, 20.438], [0.453, 9.683, 13.628], [5.269, 2.705, 23.108], [7.019, 1.297, 22.623], [6.158, 1.157, 12.424], [3.677, 7.406, 16.565], [3.252, 5.654, 16.074], [3.412, 9.257, 19.656], [10.522, 6.847, 17.024], [6.701, 2.963, 16.601], [5.37, 1.703, 16.219], [3.316, 4.749, 19.553], [4.589, 9.638, 17.308], [0.755, 5.461, 16.015], [9.251, 7.736, 12.971], [3.431, 3.677, 14.238], [9.639, 2.329, 15.74], [10.252, 10.181, 18.938], [5.344, 5.301, 20.818], [7.989, 2.047, 15.081], [8.647, 10.459, 20.879], [5.391, 7.349, 15.953], [10.405, 2.362, 19.022], [2.649, 0.663, 15.154], [1.324, 9.892, 15.349], [1.818, 3.353, 19.025], [2.121, 4.148, 15.527], [6.634, 6.058, 17.082], [7.085, 4.981, 19.02], [0.495, 3.264, 14.796]]}, "run_times": ["melt and quench of 2 cells with the learned potential PET-MAD, 64 runs (170 atoms): 2,197 to 5,024 s each on 4 vCPUs (AMD EPYC, Intel Xeon).", "r²SCAN relaxation, 128 runs (170 atoms): 110 to 1,292 s each on 16 vCPUs (AMD EPYC, Intel Xeon).", "HSE06 single point, 4 runs (170 atoms): 473 to 808 s each on 16 vCPUs (AMD EPYC, Intel Xeon)."]}